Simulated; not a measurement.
{"title": "Next cycle's ligand exchange, on α-cristobalite SiO₂(101) with 4.9 single silanols per nm²: first AlMe₃ monomer binds at O–H and loses Me as CH₄; then H₂O replaces the grafted group's Me with OH, releasing CH₄ (twice); and in this step ZnEt₂ binds at the grafted group's O–H and loses Et as C₂H₆", "sort": "next cycle's ligand exchange", "process": "Steps of this sort occur in a precursor's half-cycle of atomic layer deposition. These molecules and this surface are one of many combinations that were calculated for comparison, and need not be a working process.", "equation": "Al–O–H* + ZnEt₂ → Al–O–ZnEt* + C₂H₆", "notation": "A star marks what is bound to the surface. The atoms before a grafted atom count the surface's hydrogens that its ligands have taken, and it may be bonded to more. Me is methyl and Et is ethyl.", "surface": "α-cristobalite SiO₂(101) with 4.9 single silanols per nm², carrying the product of O–H* + AlMe₃ → O–AlMe₂* + CH₄, and then of O–AlMe₂* + H₂O → O–AlMe(OH)* + CH₄, and then of O–AlMe(OH)* + H₂O → O–Al(OH)₂* + CH₄. As first prepared, its Al atom was bonded to one O and one OH of the face's own", "molecules": ["AlMe₃, trimethylaluminium (TMA)", "H₂O, water", "ZnEt₂, diethylzinc (DEZ)", "C₂H₆, ethane"], "series": [{"series": "on α-cristobalite SiO₂(101) with 4.9 single silanols per nm², at a grafted M–OH: ZnEt₂ binds at O–H and loses Et as C₂H₆", "what_changes": "the hydroxide or amide that is grafted beneath", "here": "Al(OH)₂"}], "method": {"slab": "The slab was cut from the bulk crystal, with two sheets of tetrahedra. Its lowest layers are held at the bulk's places, and their cut bonds are capped with H. Its top was annealed with the learned potential PET-MAD-S 1.6, and r²SCAN+rVV10 then chose among several forms. The cell has r²SCAN+rVV10's own lattice constants. For this record DFT relaxed all but the 40 held atoms of the slab's 116 (AlSi₃₂H₁₇O₆₆), in a periodic cell of 12.86 by 12.86 Å at 99° (1.63 nm²) that is 27.5 Å high. Any DFT that went into making the slab beforehand, as for its lattice constants, was done in our DFT code, another plane-wave PAW code.", "dft": "Plane-wave PAW DFT in VASP 6.6.1, with a cutoff of 500 eV, the Γ point alone, Gaussian smearing of 0.01 eV and a dipole correction. Each gas is one molecule in a box, at the same cutoff. The PAW datasets are VASP's Al, C_GW_new, H_GW, O_GW_new, Si and Zn_GW, whose projectors are applied in real space on slabs. Structures were converged on r²SCAN+rVV10's own forces, to 0.03 eV/Å unless a doubt says otherwise, by our optimiser, in which a learned potential only chooses the next point. Each energy is then a single point from a fresh start, with its total moment held at a whole number. Where a closed shell on a slab had orbitals that polarise easily, or a narrow gap, a start with opposed moments was tried too, and a triplet if that won, if the gap was narrow or, in r²SCAN+rVV10, if one atom had filled and empty levels close together. A molecule with a small gap was tried at other total moments. Other methods began from r²SCAN+rVV10's moments, and on a slab kept an open shell's total. The lowest state is given, and that search can miss a lower one. The values in HSE06-D3(BJ), rev-vdW-DF2 and RPBE are such single points on r²SCAN+rVV10's structures, and not those methods' own minima or saddles. RPBE has no dispersion term, so can put a state that dispersion binds, as it does a large adsorbed molecule, far too high. Short launches in RPBE start each run, seed its spins, and print the charges of r²SCAN+rVV10's orbitals, which they then hold still. Their energies and forces, of which VASP can warn, aren't used.", "search": "Paths were searched with the potential PET-MAD (PET-MAD-S 1.6, learned from r²SCAN without spin), with D3(BJ) added. From 6 choices of reacting atoms it relaxed 224 poses with the bonds half made, tried to climb from 32 of them to saddles, and drove the bonds from 20 other starts, and found 45 paths, repeats included. The choices were of these sorts: at an OH bonded to one Al, with that group's own hydrogen; at an OH bonded to one Al, with the proton of a neighbour, an OH bonded to one Al. A second learned potential made 192 further searches for saddles and relaxed 200 poses of the adsorbed gas. The path that is given began as the second potential's proposal. 9 of the lowest paths were then tried in DFT. Each saddle has a negative curvature in DFT, and was followed down on both sides. A lower path, or another reaction altogether, may exist. Any barrier between the gas and the path's start wasn't searched for in DFT.", "zero_point_terms": "They are harmonic, from the vibrations of 20 atoms at and around the reacting bonds, with all the others held. Each is for r²SCAN+rVV10's own states, and needn't suit a method whose value is between others. DFT's are from central differences of 0.03 Å, which soften the turning of an X–H, so that a free H₂'s or HF's reads up to about 200i cm⁻¹. "}, "known_errors": ["This sort of step missed our check against measurements. Against 4 measured apparent activation energies, of silanes with silica's OH and of water with Al–CH₃, with zero-point terms added, r²SCAN+rVV10 was off by 0.27 eV on average (31% of their mean size), and too low in 2. On the same structures the error was 0.26 eV (30%) in HSE06-D3(BJ), 0.28 eV (33%) in rev-vdW-DF2, 0.48 eV (56%) in RPBE. Of 5 differences over 0.3 eV between those cases, r²SCAN+rVV10 had the right sign in 3, and was off by 0.45 eV (55%) on average. One reference was measured in supercritical CO₂, and one is our slope through two measured rates. No barrier of a metal precursor, or on a nitride, was checked. As a rough test of energies, one molecule's ligand exchanges in r²SCAN+rVV10 released this share of a whole cycle's measured heat, which includes the film's condensation: 72% for Al₂O₃. These checks, and any counts of repeated searches, are from calculations in our DFT code, another code. On our DFT code's structures for 81 cases, VASP's barriers and energies differed from that code's by a mean 0.016 eV in r²SCAN+rVV10 (1.4% of their mean size), by 0.009 eV or less in HSE06-D3(BJ) and RPBE (under 1%), and by 0.031 eV in rev-vdW-DF2 (3%). In the 38 quickest of 64 cases that were repeated whole, r²SCAN+rVV10's values differed by a median 0.013 eV (1%). But three of those searches ended with another path or site, and had values up to fourfold, or 1.5 eV, apart.", "In 97 random steps of this kind, searched with one potential, a second search with twice the tries found a path more than 0.1 eV lower, or one with no barrier, in 16, where barriers averaged 0.9 eV. Three slower ones hadn't ended, and neither search can find a mechanism that wasn't among its routes.", "In our DFT code, a finer k-mesh moved barriers and reaction energies by under 0.01 eV on average (under 1%), and by 0.17 eV at most.", "Energies are electronic ones, extrapolated to no smearing, with no zero-point, thermal or entropy terms and no spin–orbit coupling. They hold for this slab and coverage, and the slab's size wasn't varied for this case."], "doubts": ["Some of these results are doubtful; see the notes after them."], "reacting_bonds": {"site_and_mechanism": "at an OH bonded to one Al, with the proton of a neighbour, an OH bonded to one Al", "bonds_to_form": ["H116–C119", "Zn117–O111"], "bonds_to_break": ["O114–H116", "Zn117–C119"], "pairs_that_the_search_drew_together": ["H113–O114"], "bonds_free_to_break_or_stay": ["O111–H113"]}, "outcome": "One saddle was found on the path.", "values": [{"quantity": "barrier", "definition": "The energy of the saddle less that of the path's start.", "eV": {"r²SCAN+rVV10": 1.01, "HSE06-D3(BJ)": 1.06, "rev-vdW-DF2": 0.95, "RPBE": 0.75}, "agreement": "The slab's 3 methods with dispersion span 0.11 eV, or 11% of r²SCAN+rVV10's value.", "zero_point_term_to_add_eV": {"r²SCAN+rVV10": -0.14}}, {"quantity": "saddle's energy from the gas"}, {"quantity": "reverse barrier", "definition": "The energy of the saddle less that of the path's end.", "eV": {"r²SCAN+rVV10": 2.18, "HSE06-D3(BJ)": 2.21, "rev-vdW-DF2": 1.99, "RPBE": 1.78}, "agreement": "The slab's 3 methods with dispersion span 0.22 eV, or 10% of r²SCAN+rVV10's value.", "zero_point_term_to_add_eV": {"r²SCAN+rVV10": -0.16}}, {"quantity": "largest rise", "definition": "Each method's own largest rise from one state to a later one, between the reactants and the products, among the states that it calculated. In r²SCAN+rVV10 it's from the path's start to the saddle.", "eV": {"r²SCAN+rVV10": 1.01, "HSE06-D3(BJ)": 1.06, "rev-vdW-DF2": 0.95, "RPBE": 1.03}, "agreement": "The slab's 3 methods with dispersion span 0.11 eV, or 11% of r²SCAN+rVV10's value.", "zero_point_term_to_add_eV": {"r²SCAN+rVV10": -0.14}}, {"quantity": "adsorption energy"}, {"quantity": "reaction energy"}, {"quantity": "reaction energy to the lowest product found"}, {"quantity": "reaction energy before anything leaves"}, {"quantity": "desorption energy of what leaves", "definition": "The energy of the products apart less that of the path's end. It includes the surface's relaxation afterwards, and no barrier to it was searched for.", "eV": {"r²SCAN+rVV10": 0.3, "HSE06-D3(BJ)": 0.31, "rev-vdW-DF2": 0.27, "RPBE": -0.25}, "agreement": "The slab's 3 methods with dispersion agree on the sign, and span 0.04 eV, or 13% of r²SCAN+rVV10's value. RPBE, without dispersion, has the opposite sign to r²SCAN+rVV10.", "zero_point_term_to_add_eV": {"r²SCAN+rVV10": -0.02}}], "rate_constants": {"about": "log₁₀ of rates in s⁻¹ over one saddle at one site, by harmonic transition-state theory. Each takes its method's energies, and r²SCAN+rVV10's quantum vibrations of the atoms that the zero-point terms cover, with those under 50 cm⁻¹ raised to that. The spread is that of the methods with dispersion. It isn't the whole error, since tunnelling, other paths, anharmonic motion and the other atoms' entropy are left out. None is given where a barrier is too low for the theory, or from a molecule that the method binds by under 3kT. They haven't been checked against measurements, and aren't rates of growth or etching.", "tables": [{"of": "From the gas over the saddle. It's for a free site and an ideal gas at 1 Torr, and holds while adsorbed molecules mostly desorb again. None is given where they would mostly fill the site.", "rates": [{"celsius": 100, "log10_per_second": {"r²SCAN+rVV10": 0.2, "HSE06-D3(BJ)": -0.6, "rev-vdW-DF2": -1.7, "RPBE": -12.0}, "spread_in_decades": 1.9}, {"celsius": 200, "log10_per_second": {"r²SCAN+rVV10": 0.4, "HSE06-D3(BJ)": -0.2, "rev-vdW-DF2": -1.1, "RPBE": -9.2}, "spread_in_decades": 1.5}, {"celsius": 300, "log10_per_second": {"r²SCAN+rVV10": 0.6, "HSE06-D3(BJ)": 0.0, "rev-vdW-DF2": -0.7, "RPBE": -7.4}, "spread_in_decades": 1.3}, {"celsius": 400, "log10_per_second": {"r²SCAN+rVV10": 0.7, "HSE06-D3(BJ)": 0.3, "rev-vdW-DF2": -0.3, "RPBE": -6.0}, "spread_in_decades": 1.0}]}, {"of": "From the path's start over the saddle. The molecule can desorb instead, so this doesn't rank gases by how readily they react.", "rates": [{"celsius": 100, "log10_per_second": {"r²SCAN+rVV10": 1.1, "HSE06-D3(BJ)": 0.5, "rev-vdW-DF2": 1.9, "RPBE": null}, "spread_in_decades": 1.4}, {"celsius": 200, "log10_per_second": {"r²SCAN+rVV10": 3.6, "HSE06-D3(BJ)": 3.2, "rev-vdW-DF2": 4.3, "RPBE": null}, "spread_in_decades": 1.1}, {"celsius": 300, "log10_per_second": {"r²SCAN+rVV10": 5.3, "HSE06-D3(BJ)": 4.9, "rev-vdW-DF2": 5.9, "RPBE": null}, "spread_in_decades": 1.0}, {"celsius": 400, "log10_per_second": {"r²SCAN+rVV10": 6.5, "HSE06-D3(BJ)": 6.2, "rev-vdW-DF2": 7.0, "RPBE": null}, "spread_in_decades": 0.8}]}, {"of": "Backwards from the path's end over the saddle. The molecule can desorb instead, so this doesn't rank gases by how readily they react.", "rates": [{"celsius": 100, "log10_per_second": {"r²SCAN+rVV10": -15.0, "HSE06-D3(BJ)": -15.3, "rev-vdW-DF2": -12.4, "RPBE": null}, "spread_in_decades": 2.9}, {"celsius": 200, "log10_per_second": {"r²SCAN+rVV10": -9.2, "HSE06-D3(BJ)": -9.4, "rev-vdW-DF2": -7.1, "RPBE": null}, "spread_in_decades": 2.3}, {"celsius": 300, "log10_per_second": {"r²SCAN+rVV10": -5.4, "HSE06-D3(BJ)": -5.6, "rev-vdW-DF2": -3.7, "RPBE": null}, "spread_in_decades": 1.9}, {"celsius": 400, "log10_per_second": {"r²SCAN+rVV10": -2.7, "HSE06-D3(BJ)": -2.9, "rev-vdW-DF2": -1.2, "RPBE": null}, "spread_in_decades": 1.7}]}]}, "notes": ["DFT's first path began at +2.13 eV from the reactants apart in r²SCAN+rVV10, had no saddle, and left the barrier unknown. It then tried the proposed paths that have saddles. This record gives the second path. The first's last energy is -0.84 eV.", "In the search for the lowest product the protons around the graft could move. So its bridging O usually keeps an H, with a neighbouring group having lost one instead, and the graft can gain a further bond to the surface. The equation shows neither.", "HSE06-D3(BJ)'s exact exchange is on VASP's coarser grid (PRECFOCK = Fast). "], "states": {"about": "All of these are r²SCAN+rVV10's, unless a key names another method. An atom's number is its place in the cell, and a bonded neighbour is any atom within about 1.3 times the sum of the covalent radii, which at a saddle can be a mere contact. Energies count from the surface before the step, with any arriving gas far away. An imaginary wavenumber is from DFT's curvature along a direction that the optimiser's model gave, so its size is roughly a lower limit. Stiff vibrations are the harmonic ones above 1300 cm⁻¹, of the atoms around the reacting bonds alone. A slab's gap and edges are those of the whole thin slab at its k-points, surface states and underside included, so they aren't the material's own. Where a molecule has no bound empty level, its LUMO is a state of its box. The dipole is the whole cell's, and is positive where its positive end is on top. Bader's charges are from VASP's smooth valence density, in basins that critic2 found, and in tests lay up to 0.23 e from those of our DFT code (about 6% of Si's, and 10% of H's). ", "in_order": [{"state": "the surface before the step", "is": "a minimum", "lengths_Å": {"O114–H116": 0.97, "H113–O114": 3.6, "O111–H113": 0.96}, "stiff_vibrations_per_cm": [3779, 3871], "bonded_neighbours_Å": {"O111": "H113 0.96, Al110 1.72", "H113": "O111 0.96", "O114": "H116 0.97, H115 1.00, Al110 1.90", "H116": "O114 0.97"}, "bader_charges_e": {"O111": -1.45, "H113": 0.64, "O114": -1.38, "H116": 0.7}, "gap_eV": {"r²SCAN+rVV10": 6.21, "HSE06-D3(BJ)": 7.17}, "band_edges_from_the_vacuum_eV": {"r²SCAN+rVV10": {"highest_filled": -7.57, "lowest_empty": -1.36}, "HSE06-D3(BJ)": {"highest_filled": -8.49, "lowest_empty": -1.32}}, "dipole_e_Å": 0.28}, {"state": "the arriving gas", "is": "a molecule of ZnC₄H₁₀", "lengths_Å": {"Zn117–C119": 1.93}, "bonded_neighbours_Å": {"Zn117": "C119 1.93, C126 1.93", "C119": "H123 1.10, H124 1.10, C118 1.53, Zn117 1.93"}, "bader_charges_e": {"Zn117": 0.74, "C119": -0.27}, "homo_lumo_gap_eV": {"r²SCAN+rVV10": 5.14, "HSE06-D3(BJ)": 5.56}}, {"state": "the path's start", "is": "a minimum", "energy_eV": -0.88, "lengths_Å": {"H116–C119": 2.23, "Zn117–O111": 2.69, "O114–H116": 0.97, "Zn117–C119": 1.96, "H113–O114": 3.28, "O111–H113": 0.96}, "bonded_neighbours_Å": {"O111": "H113 0.96, Al110 1.72", "H113": "O111 0.96", "O114": "H116 0.97, H115 1.01, Al110 1.85", "H116": "O114 0.97", "Zn117": "C126 1.94, C119 1.96", "C119": "H124 1.10, H123 1.10, C118 1.54, Zn117 1.96"}, "bader_charges_e": {"O111": -1.44, "H113": 0.63, "O114": -1.45, "H116": 0.71, "Zn117": 0.84, "C119": -0.21, "sum over the atoms from the gas": 0.03}, "gap_eV": {"r²SCAN+rVV10": 4.15, "HSE06-D3(BJ)": 4.82}, "dipole_e_Å": 0.24}, {"state": "the saddle", "is": "a saddle", "energy_eV": 0.13, "lengths_Å": {"H116–C119": 1.44, "Zn117–O111": 2.24, "O114–H116": 1.24, "Zn117–C119": 2.08, "H113–O114": 3.37, "O111–H113": 0.96}, "angles_deg": {"O114–H116–C119": 151, "Zn117–C119–H116": 119, "C119–Zn117–O111": 91, "H113–O111–Zn117": 118}, "imaginary_wavenumber_per_cm": 1237, "bonded_neighbours_Å": {"O111": "H113 0.96, Al110 1.77, Zn117 2.24", "H113": "O111 0.96", "O114": "H115 0.98, H116 1.24, Al110 1.79", "H116": "O114 1.24", "Zn117": "C126 1.94, C119 2.08, O111 2.24", "C119": "H124 1.09, H123 1.10, C118 1.52, Zn117 2.08"}, "bader_charges_e": {"O111": -1.45, "H113": 0.66, "O114": -1.4, "H116": 0.48, "Zn117": 0.87, "C119": -0.44}, "gap_eV": {"r²SCAN+rVV10": 4.27, "HSE06-D3(BJ)": 4.93}, "dipole_e_Å": 0.38}, {"state": "the path's end", "is": "a minimum", "energy_eV": -2.05, "lengths_Å": {"H116–C119": 1.09, "Zn117–O111": 2.04, "O114–H116": 3.0, "Zn117–C119": 3.73, "H113–O114": 3.11, "O111–H113": 0.96}, "bonded_neighbours_Å": {"O111": "H113 0.96, Al110 1.80, Zn117 2.04", "H113": "O111 0.96", "O114": "H115 0.96, Al110 1.70", "H116": "C119 1.09", "Zn117": "C126 1.94, O111 2.04, O98 2.04", "C119": "H116 1.09, H124 1.09, H123 1.09, C118 1.52"}, "bader_charges_e": {"O111": -1.43, "H113": 0.66, "O114": -1.47, "H116": -0.01, "Zn117": 1.06, "C119": 0.11}, "gap_eV": {"r²SCAN+rVV10": 5.02, "HSE06-D3(BJ)": 5.76}, "dipole_e_Å": 0.2, "other_bonds_since_the_reactants": "O98–Zn117 formed"}, {"state": "the surface after the step", "is": "a minimum", "lengths_Å": {"Zn117–O111": 2.04, "H113–O114": 3.06, "O111–H113": 0.96}, "bonded_neighbours_Å": {"O111": "H113 0.96, Al110 1.80, Zn117 2.04", "H113": "O111 0.96", "O114": "H115 0.96, Al110 1.70", "Zn117": "C126 1.94, O111 2.04, O98 2.05, O104 2.29"}, "bader_charges_e": {"O111": -1.43, "H113": 0.67, "O114": -1.46, "Zn117": 1.06}, "gap_eV": {"r²SCAN+rVV10": 5.01, "HSE06-D3(BJ)": 5.74}, "band_edges_from_the_vacuum_eV": {"r²SCAN+rVV10": {"highest_filled": -6.51, "lowest_empty": -1.51}, "HSE06-D3(BJ)": {"highest_filled": -7.1, "lowest_empty": -1.36}}, "dipole_e_Å": 0.13, "other_bonds_since_the_reactants": "O98–Zn117 and O104–Zn117 formed"}, {"state": "the leaving gas", "is": "a molecule of C₂H₆", "lengths_Å": {"H116–C119": 1.09}, "bonded_neighbours_Å": {"H116": "C119 1.09", "C119": "H124 1.09, H116 1.09, H123 1.09, C118 1.52"}, "bader_charges_e": {"H116": 0.0, "C119": 0.03}, "homo_lumo_gap_eV": {"r²SCAN+rVV10": 8.32, "HSE06-D3(BJ)": 8.78}}]}, "structures": {"about": "Positions in Å of the reacting groups and the atoms that hold them, with the vacuum along +z. The slab is periodic in its plane, so two bonded atoms may be printed a cell apart. The minima and saddles are r²SCAN+rVV10's.", "the path's start": "O98 1.69 11.22 13.83; Al110 3.10 11.20 14.86; O111 2.45 11.97 16.25; H113 2.91 12.13 17.07; O114 3.45 9.43 15.28; H115 4.11 8.89 14.74; H116 2.68 8.88 15.52; Zn117 0.05 10.84 15.79; C118 -0.77 8.07 16.12; C119 0.48 8.94 15.93; H120 -0.53 7.00 16.18; H121 -1.31 8.34 17.03; H122 -1.46 8.20 15.28; H123 0.97 8.62 15.00; H124 1.18 8.75 16.76; C125 -0.73 13.45 16.93; C126 -0.91 12.54 15.72; H127 0.33 13.65 17.12; H128 -1.22 14.43 16.81; H129 -1.14 13.00 17.84; H130 -1.97 12.32 15.54; H131 -0.51 13.02 14.82", "the saddle": "O98 1.69 11.28 13.76; Al110 3.07 11.19 14.83; O111 2.31 12.06 16.16; H113 2.78 12.46 16.89; O114 3.23 9.49 15.37; H115 3.81 8.87 14.89; H116 2.09 9.12 15.71; Zn117 0.20 11.38 16.50; C118 -0.25 8.28 16.34; C119 0.76 9.40 16.19; H120 0.23 7.32 16.55; H121 -0.98 8.46 17.13; H122 -0.81 8.16 15.41; H123 0.84 9.89 15.22; H124 1.41 9.67 17.03; C125 -0.13 14.09 17.55; C126 -0.91 12.90 16.98; H127 0.61 14.47 16.84; H128 -0.80 14.93 17.79; H129 0.40 13.83 18.47; H130 -1.66 12.55 17.70; H131 -1.48 13.20 16.09", "the path's end": "O98 1.65 11.34 13.82; Al110 3.11 11.16 14.91; O111 2.45 12.50 15.90; H113 2.55 12.51 16.86; O114 3.14 9.67 15.72; H115 3.74 8.99 15.41; H116 0.44 8.55 15.08; Zn117 0.60 12.59 15.05; C118 -1.52 8.03 15.88; C119 -0.42 9.03 15.55; H120 -1.16 7.25 16.57; H121 -2.38 8.51 16.34; H122 -1.85 7.51 14.98; H123 -0.80 9.80 14.87; H124 -0.05 9.53 16.45; C125 -1.34 14.03 16.70; C126 -1.12 12.71 15.96; H127 -1.20 14.91 16.05; H128 -2.34 14.10 17.14; H129 -0.62 14.14 17.51; H130 -1.15 11.88 16.67; H131 -1.93 12.47 15.25"}, "notes_on_the_results": {"doubts": ["The search met a form of the surface 0.39 eV below the one that it began from, and energies count from the lower. A state that doesn't share that form may be too high by about as much."]}, "run_times": ["search for the lowest product with the learned potential PET-MAD and D3(BJ), 4 runs (121 to 131 atoms): 518 to 1,054 s each on 16 vCPUs (AMD EPYC).", "first guesses at the step's saddles with the learned potential PET-MAD and D3(BJ), 4 runs (121 to 131 atoms): 334 to 588 s each on 16 vCPUs (AMD EPYC, Intel Xeon).", "relaxations with a learned potential, and not DFT, 5 runs (116 to 131 atoms): 41 to 82 s each on one shared H100.", "checks of the proposed structures with the learned potential PET-MAD and D3(BJ), 5 runs (121 to 131 atoms): 47 to 403 s each on 8 vCPUs (AMD EPYC, Intel Xeon).", "r²SCAN+rVV10 relaxation in VASP, with the learned potential PET-MAD choosing the steps (112 atoms): 765 s on 16 vCPUs (AMD EPYC).", "r²SCAN+rVV10 single point in VASP, after a rough start in RPBE, 33 runs (112 to 131 atoms): 222 to 1,022 s each on 32 vCPUs (AMD EPYC, Intel Xeon).", "r²SCAN+rVV10 relaxation of a molecule in VASP, with the learned potential PET-MAD choosing the steps, 9 runs (3 to 15 atoms): 79 to 7,446 s each on 8 vCPUs (AMD EPYC, Intel Xeon).", "r²SCAN+rVV10 single point of a molecule in VASP, after a rough start in RPBE, 7 runs (3 to 15 atoms): 81 to 295 s each on 8 vCPUs (AMD EPYC, Intel Xeon).", "r²SCAN+rVV10 relaxation in VASP, with the learned potential PET-MAD choosing the steps, 27 runs (116 to 131 atoms): 248 to 2,393 s each on 32 vCPUs (AMD EPYC, Intel Xeon).", "search for the step's paths with the learned potential PET-MAD and D3(BJ) (131 atoms): 5,377 s on 16 vCPUs (AMD EPYC).", "searches for saddles and their ends with a learned potential, and not DFT, 3 runs (131 atoms): 54 to 135 s each on one shared H100.", "turning groups about their bonds, with no energies: 3 s on 4 vCPUs (AMD EPYC).", "r²SCAN+rVV10 search for saddles and their ends in VASP, with the learned potential PET-MAD choosing the steps, 2 runs (131 atoms): 19,302 to 41,644 s each on 32 vCPUs (AMD EPYC, Intel Xeon).", "relaxations with the learned potential PET-MAD and D3(BJ), 2 runs (123 atoms): 87 to 135 s each on 16 vCPUs (AMD EPYC, Intel Xeon).", "rev-vdW-DF2 single point in VASP, after a rough start in RPBE, 10 runs (116 to 131 atoms): 246 to 1,045 s each on 16 vCPUs (AMD EPYC, Intel Xeon).", "RPBE single point in VASP, after a rough start in RPBE, 10 runs (116 to 131 atoms): 197 to 994 s each on 16 vCPUs (AMD EPYC, Intel Xeon).", "HSE06-D3(BJ) single point in VASP, after a rough start in RPBE, 10 runs (116 to 131 atoms): 344 to 1,074 s each on 32 vCPUs (AMD EPYC, Intel Xeon).", "rev-vdW-DF2 single point of a molecule in VASP, after a rough start in RPBE, 3 runs (8 to 15 atoms): 49 to 184 s each on 8 vCPUs (AMD EPYC, Intel Xeon).", "RPBE single point of a molecule in VASP, after a rough start in RPBE, 3 runs (8 to 15 atoms): 28 to 129 s each on 8 vCPUs (AMD EPYC).", "HSE06-D3(BJ) single point of a molecule in VASP, after a rough start in RPBE, 3 runs (8 to 15 atoms): 27 to 168 s each on 8 vCPUs (AMD EPYC).", "r²SCAN+rVV10 force constants by finite differences in VASP, 9 runs (116 to 131 atoms): 3,197 to 20,533 s each on 32 vCPUs (AMD EPYC, Intel Xeon).", "r²SCAN+rVV10 force constants by finite differences in VASP, 3 runs (8 to 15 atoms): 1,289 to 8,311 s each on 8 vCPUs (AMD EPYC, Intel Xeon)."]}